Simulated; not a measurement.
{"formula": "CaSiO3", "space_group": "P-1", "property": "point defect", "of": {"defect": "Si vacancy", "site": ["Si", "2i", 0.2704, 0.7737, 0.9844]}, "method": {"name": "HSE06 supercell at one k-point, with the atoms relaxed from where r²SCAN left them after a search in PBEsol, and corrected for its size, with r²SCAN's changes of energy in a larger supercell of 180 atoms", "program": "VASP 6.6.1, with our DFT code for the band gap and the permittivities, and pydefect 0.10.1 for the correction", "known_error": "This sort of defect wasn't checked systematically, but donors' levels deeper than 0.1 eV were 0.3 eV from measured ones on average, and anion vacancies' 0.5 eV; those tests had no larger supercell and no relaxation in the hybrid."}, "notes": ["Each charge's spin was chosen at a k-point that splits degenerate levels, and in PBEsol unless another came close there, so a higher one may be the true one. Only the nearest neighbours are listed, so longer bonds may be left out. An element's sites are numbered in the order in which the structure lists them.", "The remaining notes are on the crystal's structure and ground state.", "A real form can lie above another if it is made at high pressure or temperature. DFT can also misrank two forms, as r²SCAN puts rutile above anatase, and hcp Co above bcc.", "The gap in r²SCAN is typically 20 to 30% too narrow, by our tests."], "caution": "Some of these results are doubtful; see the notes after them.", "values": {"host_band_gap_eV": 6.6, "stable_charges": [2, 0, -1, -2, -4], "further_charges_may_be_stable": true, "transition_levels": [{"charges": "+2/0", "above_valence_band_eV": 1.38, "below_conduction_band_eV": 5.23}, {"charges": "0/-1", "above_valence_band_eV": 2.47, "below_conduction_band_eV": 4.14}, {"charges": "-1/-2", "above_valence_band_eV": 3.74, "below_conduction_band_eV": 2.86}, {"charges": "-2/-4", "above_valence_band_eV": 4.34, "below_conduction_band_eV": 2.27}], "capture_of_a_carrier": {"charge_before": -2, "captures": "hole", "zero_phonon_line_eV": 3.74, "relaxation_energy_eV": 1.92, "mean_phonon_energy_meV": 80, "huang_rhys_factor": 24.0, "classical_barrier_to_nonradiative_capture_eV": 0.43, "emission_peak_if_radiative_eV": 1.82, "emission_width_at_300_K_eV": 0.97}}, "structure": {"cell": {"a": 6.654, "b": 6.696, "c": 9.274, "alpha": 69.76, "beta": 83.46, "gamma": 75.98}, "sites": [["Ca", "2i", 0.074, 0.4217, 0.3353], ["Ca", "2i", 0.2378, 0.2553, 0.0006], ["Ca", "2i", 0.4098, 0.768, 0.3525], ["Si", "2i", 0.0432, 0.0218, 0.6986], ["Si", "2i", 0.2704, 0.7737, 0.9844], ["Si", "2i", 0.3929, 0.6609, 0.7063], ["O", "2i", 0.0428, 0.7306, 0.4037], ["O", "2i", 0.1282, 0.6002, 0.0602], ["O", "2i", 0.1367, 0.0044, 0.8627], ["O", "2i", 0.1394, 0.1107, 0.2641], ["O", "2i", 0.2454, 0.9011, 0.6133], ["O", "2i", 0.2677, 0.471, 0.7432], ["O", "2i", 0.3858, 0.8434, 0.0947], ["O", "2i", 0.4124, 0.3836, 0.4058], ["O", "2i", 0.4537, 0.6899, 0.8648]], "relaxed_in": "r²SCAN", "starting_structure": "a measured one from the Crystallography Open Database"}, "ground_state": {"method": "r²SCAN", "program": "our DFT code", "energy_above_hull_meV_per_atom": 14, "magnetic_order": "none"}, "notes_on_the_results": {"notes": ["Charges from +2 to −4 were calculated, in a supercell of 90 atoms whose images lie 10.5 Å apart. There, at one mean-value k-point, away from Γ, VASP relaxed 203 defect structures with PBEsol, and then, with r²SCAN, the best at each charge that the defect held. A relaxation stops, often at its first step in the second functional, once it is predicted to gain under 4 meV more in the first or 8 meV in the second, and that gain is counted. One that runs out of steps may have up to 50 meV left. The size correction (after Kumagai and Oba) uses a static permittivity of 7.9 to 9.8 by axis. Each of three sites of Si had its own search through the charges. The numbers here are for the site Si2, on which the defect costs least in r²SCAN, to within 0.1 eV, in mid-gap.", "VASP then relaxed the perfect cell and seven of the defect's structures in HSE06, on the same lattice. The perfect cell's atoms moved by up to 0.02 Å, which gained 0.03 eV, and the defect's structures were given the same moves beforehand. The valence-band top is the perfect cell's highest level, moved by r²SCAN's step from its k-point to the true top. The gap of 6.60 eV is HSE06's by our DFT code on r²SCAN's structure, plus the 0.01 eV by which relaxing widened it at the cell's k-point.", "With r²SCAN, VASP also relaxed the states that are stable or nearly so in a larger supercell, of 180 atoms whose images lie 13.3 Å apart, and corrected them likewise. That changed their energies by −0.02 eV at +2, +0.02 eV at +1, +0.08 eV at 0, +0.02 eV at −1, −0.03 eV at −2, +0.49 eV at −3 and +0.61 eV at −4. HSE06 wasn't run in that cell, and its energies at those charges are given the same changes. A still larger cell might move a level by up to as much again, either way.", "As the Fermi level rises through the gap, the defect's charge goes from +2 to 0, then −1, then −2, then −4. (+2/0) lies 1.38 eV above the valence-band top and 5.23 eV below the conduction-band bottom. It takes more than one electron at once, but there the charge +1 lies 0.05 eV higher, so near that a negative U isn't shown. (0/−1) lies 2.47 eV above the valence-band top and 4.14 eV below the conduction-band bottom. (−1/−2) lies 3.74 eV above the valence-band top and 2.86 eV below the conduction-band bottom. (−2/−4) lies 4.34 eV above the valence-band top and 2.27 eV below the conduction-band bottom. It takes more than one electron at once, but there the charge −3 lies 0.00 eV higher, so near that a negative U isn't shown.", "Counting from the valence-band top, the study from r²SCAN's energies, in HSE06's gap of 6.59 eV on r²SCAN's structure, has (+2/+1) at 1.06 eV; (+1/0) at 1.40 eV; (0/−1) at 2.51 eV; (−1/−2) at 3.66 eV; (−2/−3) at 4.13 eV; (−3/−4) at 4.31 eV.", "At a charge of −4, one Si atom nearby moves 1.0 Å towards the site, and then has 4 O at 1.60 to 1.68 Å. At a charge of −2, one O atom nearby moves 1.5 Å, and then has 1 O at 1.47 Å, while one other O atom moves 0.8 Å away from the site. At a charge of −1, with one unpaired electron and 97% of the atoms' spin on two O, one O atom nearby moves 1.4 Å, and then has 1 O at 1.33 Å, while 2 other O atoms move 0.7 to 0.8 Å away from the site. At a charge of 0, with two unpaired electrons and 94% of the atoms' spin on two O, one O atom nearby moves 1.4 Å, into the empty site, and then has 1 O at 1.21 Å, while 2 other O atoms move 0.7 Å away from the site. At a charge of +2, with two unpaired electrons and 97% of the atoms' spin on two O, one O atom nearby moves 1.3 Å, and then has 1 O at 1.21 Å, while 2 other O atoms move 0.9 Å, and 4 atoms have between them formed 2 O–O bonds of 1.21 to 1.47 Å.", "The defect's own relaxation in HSE06 gained 0.04 eV at +2, 0.07 eV at +1, 0.11 eV at 0, 0.04 eV at −1, 0.04 eV at −2, 0.03 eV at −3 and 0.03 eV at −4.", "At a charge of −2 the defect can capture a hole from the valence-band top, which frees 3.74 eV. The atoms then move, by 3.4 amu^½ Å in mass-weighted distance, and give 1.92 eV to phonons, so the emission peaks at 1.82 eV. Of that relaxation, 0.41 eV is the correction for the cell's size, mostly for the ions' polarisation beyond it. The motion and its forces are only those within the cell. By the forces that set off that motion, the phonons' mean energy is 80 meV, and so the Huang–Rhys factor is 24. That makes the band 0.93 eV wide at half its height in the cold, and 0.97 eV at 300 K. The two states' parabolas cross 0.43 eV up, which is the classical barrier to capture without light. Any error in HSE06's gap passes into these energies. Stiff modes rule the phonons' mean energy, so the Huang–Rhys factor is a lower bound. In our one test, HSE06 put the emission of C in GaN 0.6 eV too low.", "At a charge of −2 at least one starting structure didn't settle, or rearranged the whole cell, and is left out. At a charge of −2 or above, the vacancy's holes can bond the anions around it in many ways. So further starting structures brought those anions together, or moved one towards the empty site. The most promising new structures, if any, were also relaxed in r²SCAN, and count where it finds them clearly lower. A still lower one isn't ruled out.", "The levels on the other sites are only for information, and are from r²SCAN's energies in the first supercell, counted from HSE06's valence-band top. On Si1 it costs 0.91 eV more in mid-gap, and has (+3/+2) at 0.21 eV; (+2/+1) at 1.01 eV; (+1/0) at 1.72 eV; (0/−1) at 2.18 eV; (−1/−3) at 3.44 eV; (−3/−4) at 4.16 eV. On Si3 it costs 0.22 eV more in mid-gap, and has (+3/+2) at 0.17 eV; (+2/+1) at 0.88 eV; (+1/0) at 1.50 eV; (0/−1) at 2.01 eV; (−1/−2) at 3.11 eV; (−2/−3) at 4.16 eV; (−3/−4) at 4.41 eV. Another site is within 0.1 eV of the cheapest somewhere in the gap, and its acceptor level may differ from the reported site's by over 0.25 eV, so the real crystal may have both sites' levels.", "HSE06 often makes so wide a gap too narrow, by a few tenths of an eV or, in the widest, by over 2 eV, so levels may lie further from one edge or both than is given, and one just inside the true gap may be missed.", "The remaining notes are on the crystal's structure and ground state.", "The crystal lies 14 meV per atom above another structure of this formula, a measured one (COD 9005777) in space group P-1 too but with its atoms arranged differently."]}, "run_times": {"this_property": ["Our DFT code, r²SCAN single point (30 atoms, 32 k-points): 10 s on 16 vCPUs (AMD EPYC).", "Our DFT code, HSE06 single point with band energies (30 atoms, 18 k-points, bands at 6 k-points): 2.8 min on 16 vCPUs (AMD EPYC).", "Our DFT code, r²SCAN single point with band energies (30 atoms, 60 k-points, bands at 4 k-points): 13 s on 16 vCPUs (AMD EPYC).", "Our DFT code, r²SCAN DFPT Γ-point phonons, permittivity and Born charges with their ground state (30 atoms, 32 k-points, further k-points of its own for the field's response): 1.9 min on 16 vCPUs (AMD EPYC).", "pydefect, finite-size charge corrections, 201 runs: 2 to 5 s each on 4 vCPUs, summing to 9.5 min.", "Its runs, timed or not, include those on the perfect crystal, and the semilocal search for the defect's structures."]}}